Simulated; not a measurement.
{"material": "amorphous SiO₂/largely crystalline HfO₂ with an oxide layer of 75% Hg and 25% Ta", "family": "dipole layers between amorphous silica and largely crystalline hafnia", "design": {"dopant": "Hg", "codopant": "Ta", "share": 25}, "added_cations_1e14_per_cm2": {"Hg": 5.44, "Ta": 1.81}, "method": "Learned potentials made this structure. NEP89 quenched the two films, and PET-MAD relaxed them, and then, with every mass set to 25 u, melted the middle of the stack at 5000 K, held it at 3200 K for 4.5 ps, cooled it to 1400 K in 9 ps and then to 100 K, and relaxed it. r²SCAN at 500 eV (PAW, Γ point, dipole correction) then relaxed it for up to 12 steps, towards 0.12 eV/Å. Atoms tagged 0 stayed where the potentials put them, and those tagged 2 moved as one body. The undoped stacks' and crystalline oxides' values were calculated beforehand in the DFT code, with the same PAW files. A threshold shift is the vacuum step of a blank, which is the same stack with a layer of HfO₂, less this stack's.", "check_against_measurements": "This method missed its check: for six elements, differences between mean shifts were 0.32 V off, where 0.25 was allowed and predicting no change gives 0.44. That supports a large change's direction, and not its size. The other quantities are unchecked. No measured shift was compared for Hg.", "limits": "There is no silicon channel, gate metal or fixed charge, and the layer was put at the interface by hand. The potentials have no explicit long-range electrostatics. PET-MAD's energies favour large dipoles more than r²SCAN's do, so it probably exaggerates differences between layers. The slab's free faces can set its gap. The melt's height is fixed by an assumed volume for each oxide, which the added thickness mostly repeats.", "note": "This is one small glass. Its step scatters from glass to glass by 0.6 to 1.2 V, depending on the layer, so only the mean of many is a prediction. A state's shares are as the DFT code divides it among the atoms, and another division would give other shares.", "zero_of_the_shifts": "The blank only adds HfO₂ to HfO₂, which should shift nothing, yet its vacuum step lies 0.26 ± 0.05 V from that of the stack with no layer, for an unknown cause. So the zero of these shifts is unsure by about that much, and those from the blank were mostly more negative than the measured ones.", "left_out_of_the_mean_because": "the gap was under 0.2 eV", "r2SCAN": {"vacuum_step_hafnia_less_silica_eV": -1.622, "slab_gap_eV": 0.09, "highest_filled_state_shares": {"O": 0.72, "Si": 0.01, "Hf": 0.02, "Hg": 0.25, "Ta": 0.0}, "lowest_empty_state_shares": {"O": 0.81, "Si": 0.0, "Hf": 0.02, "Hg": 0.17, "Ta": 0.0}, "threshold_shift_V": 0.393, "largest_force_left_eV_per_angstrom": 0.071, "dopants": {"Hg": {"effective_coordination_number": 2.03, "oxygen_bond_angstrom": 2.082, "share_of_its_oxygens_on_Si": 0.4, "share_of_its_oxygens_on_Hf": 0.4}, "Ta": {"effective_coordination_number": 4.15, "oxygen_bond_angstrom": 1.878, "share_of_its_oxygens_on_Si": 0.25, "share_of_its_oxygens_on_Hf": 0.5}}, "Si_O_Si_bridges": 44, "oxygens_on_one_Si": 8, "O_O_bonds": 0}, "structure_from_the_learned_potentials": {"cell_angstrom": [10.5, 10.5, 29.0], "elements": "O Si O O Si Si O O O O O Si O Si O Si O O Si O O O O Si Si O Si O Si O Si O O O Si Si O O Si O O O Si O Si O Si Si Si O O O Si Si O O O Si O O O O O O O Si O O O O O O O O O Hf Hf O O O O O O O O Hf O O O O O O O Hf O O O O O O Hf Hf O O O O Hf O Hf Hf O O O Hf Hf O O O O Hf O O O Hf O Hf O O O Hf Hf Hf O Hf O Hf O Hf Hf Hf Hf O O Hf Hg O Hg Hg Hg O O Hg O Hg O Ta O O O O O Ta O", "tags": "1000001100100110001011011011110010101011100100010011000011100010000010102122111222221221122212122111122111111221111212211121222222222211112211111111111111111111111", "positions_angstrom": [[8.355, 9.177, 9.584], [5.124, 1.172, 6.161], [5.323, 3.706, 8.499], [8.865, 1.651, 5.864], [7.66, 2.62, 6.383], [10.136, 1.412, 6.834], [7.902, 4.009, 11.44], [2.448, 9.668, 10.876], [8.237, 4.099, 6.13], [4.528, 6.225, 8.505], [2.205, 9.893, 13.601], [8.641, 9.618, 7.991], [7.549, 8.554, 5.139], [5.561, 7.507, 12.818], [9.949, 4.396, 9.956], [0.167, 6.698, 8.525], [8.772, 8.165, 7.289], [3.753, 8.69, 8.966], [3.095, 10.197, 9.442], [9.89, 0.076, 7.712], [9.109, 1.975, 10.197], [5.28, 5.988, 12.332], [0.75, 8.021, 7.729], [0.038, 7.369, 11.645], [2.622, 8.922, 12.349], [2.434, 0.303, 8.025], [7.538, 7.958, 10.467], [9.37, 8.432, 11.938], [2.773, 2.595, 10.444], [3.232, 4.005, 9.745], [5.025, 7.752, 8.549], [9.002, 6.321, 5.32], [6.44, 2.018, 10.246], [10.246, 2.674, 7.862], [2.491, 10.076, 15.241], [6.013, 2.256, 8.696], [6.779, 10.157, 14.113], [3.163, 4.462, 7.102], [10.26, 2.869, 9.49], [2.903, 2.777, 12.053], [7.874, 1.608, 12.5], [3.552, 1.296, 5.781], [1.809, 5.321, 6.799], [1.491, 7.706, 12.304], [9.44, 5.14, 6.349], [1.423, 5.681, 8.352], [2.34, 0.419, 6.415], [8.942, 5.175, 10.998], [8.935, 7.883, 5.68], [7.305, 10.165, 7.266], [4.149, 8.378, 12.611], [3.062, 8.565, 19.845], [4.047, 4.688, 8.494], [1.264, 8.144, 6.18], [5.156, 1.198, 7.799], [0.493, 4.634, 6.079], [6.194, 7.914, 9.574], [7.804, 2.394, 11.116], [8.116, 6.428, 10.364], [9.471, 5.82, 7.826], [0.996, 1.225, 6.009], [10.416, 8.448, 5.276], [9.963, 5.875, 12.091], [2.024, 6.709, 5.933], [6.22, 2.295, 5.671], [6.49, 9.203, 6.218], [7.465, 2.416, 7.987], [5.609, 8.139, 7.074], [0.146, 7.222, 10.026], [2.268, 9.375, 5.892], [1.199, 2.382, 10.036], [5.518, 10.246, 5.483], [4.396, 5.077, 23.811], [2.992, 5.058, 19.783], [6.88, 10.326, 22.043], [8.355, 3.326, 23.43], [9.566, 6.781, 19.574], [5.561, 8.648, 20.248], [0.434, 7.068, 18.104], [1.63, 3.323, 22.044], [4.398, 8.575, 23.808], [6.877, 3.327, 22.048], [9.603, 3.334, 21.843], [4.398, 1.576, 23.808], [6.496, 1.427, 16.338], [5.765, 5.077, 22.338], [4.356, 10.328, 21.851], [7.842, 3.113, 18.698], [1.917, 8.802, 16.054], [1.63, 6.823, 22.047], [1.956, 1.571, 23.858], [9.65, 1.578, 23.796], [5.529, 10.239, 18.193], [0.517, 5.073, 22.33], [5.341, 3.394, 18.167], [7.21, 8.577, 23.859], [1.955, 5.07, 23.86], [0.027, 1.601, 20.21], [2.585, 3.301, 17.899], [5.511, 1.574, 20.152], [1.705, 1.338, 17.937], [0.52, 8.572, 22.327], [4.352, 6.828, 21.852], [5.508, 5.02, 20.195], [0.455, 10.144, 18.192], [10.135, 4.679, 17.963], [6.588, 1.606, 18.35], [10.136, 3.654, 14.12], [6.873, 8.642, 18.677], [0.52, 1.572, 22.326], [7.211, 1.575, 23.858], [10.321, 2.186, 17.844], [3.002, 10.278, 18.0], [9.703, 10.207, 19.736], [4.013, 3.32, 19.694], [1.956, 8.574, 23.858], [1.931, 0.996, 15.879], [6.879, 6.826, 22.048], [1.633, 10.323, 22.041], [1.593, 5.276, 18.159], [8.273, 5.232, 19.888], [8.088, 6.953, 17.825], [9.649, 5.078, 23.804], [9.654, 3.49, 19.504], [9.65, 8.574, 23.799], [8.356, 6.824, 23.431], [4.35, 3.331, 21.853], [9.603, 6.827, 21.842], [7.208, 5.076, 23.861], [3.101, 3.322, 23.437], [8.357, 10.324, 23.428], [5.768, 1.575, 22.336], [9.606, 10.326, 21.842], [3.103, 10.322, 23.434], [0.36, 8.529, 20.236], [6.79, 5.041, 18.532], [2.932, 1.561, 19.737], [4.146, 6.804, 19.702], [3.102, 6.822, 23.437], [5.768, 8.576, 22.336], [4.132, 10.315, 19.696], [7.981, 0.168, 18.783], [0.393, 5.116, 20.217], [1.835, 8.559, 18.092], [1.27, 3.178, 13.131], [4.133, 10.143, 15.321], [8.604, 10.245, 12.442], [3.732, 3.705, 15.987], [10.138, 2.912, 15.976], [3.588, 1.22, 9.988], [6.066, 7.371, 14.406], [4.653, 4.69, 13.805], [2.982, 6.824, 18.003], [0.158, 6.093, 15.386], [8.406, 8.456, 19.917], [5.971, 10.268, 15.66], [6.776, 5.224, 16.393], [8.86, 6.907, 14.951], [6.873, 8.778, 16.551], [5.692, 6.875, 18.417], [6.786, 8.192, 11.932], [7.302, 6.925, 15.887], [1.748, 5.141, 16.114]]}, "structure_after_r2SCAN": {"cell_angstrom": [10.5, 10.5, 29.0], "elements": "O Si O O Si Si O O O O O Si O Si O Si O O Si O O O O Si Si O Si O Si O Si O O O Si Si O O Si O O O Si O Si O Si Si Si O O O Si Si O O O Si O O O O O O O Si O O O O O O O O O Hf Hf O O O O O O O O Hf O O O O O O O Hf O O O O O O Hf Hf O O O O Hf O Hf Hf O O O Hf Hf O O O O Hf O O O Hf O Hf O O O Hf Hf Hf O Hf O Hf O Hf Hf Hf Hf O O Hf Hg O Hg Hg Hg O O Hg O Hg O Ta O O O O O Ta O", "tags": "1000001100100110001011011011110010101011100100010011000011100010000010102122111222221221122212122111122111111221111212211121222222222211112211111111111111111111111", "positions_angstrom": [[8.368, 9.19, 9.583], [5.124, 1.172, 6.161], [5.323, 3.706, 8.499], [8.865, 1.651, 5.864], [7.66, 2.62, 6.383], [10.136, 1.412, 6.834], [7.833, 4.015, 11.391], [2.165, 9.665, 10.666], [8.237, 4.099, 6.13], [4.528, 6.225, 8.505], [1.909, 10.071, 13.267], [8.641, 9.618, 7.991], [7.549, 8.554, 5.139], [5.319, 7.607, 12.505], [9.948, 4.378, 9.964], [0.167, 6.698, 8.525], [8.772, 8.165, 7.289], [3.753, 8.69, 8.966], [3.056, 10.17, 9.39], [9.89, 0.076, 7.712], [9.105, 1.968, 10.205], [5.002, 6.131, 11.888], [0.75, 8.021, 7.729], [-0.068, 7.374, 11.602], [2.406, 9.003, 12.142], [2.434, 0.303, 8.025], [7.546, 7.964, 10.431], [9.223, 8.397, 11.894], [2.796, 2.544, 10.394], [3.231, 3.972, 9.73], [5.025, 7.752, 8.549], [9.002, 6.321, 5.32], [6.428, 1.999, 10.251], [10.246, 2.674, 7.862], [2.106, 10.199, 14.908], [6.013, 2.256, 8.696], [6.214, 10.212, 13.508], [3.163, 4.462, 7.102], [10.261, 2.85, 9.486], [2.953, 2.764, 12.014], [7.888, 1.627, 12.501], [3.552, 1.296, 5.781], [1.809, 5.321, 6.799], [1.369, 7.721, 12.26], [9.44, 5.14, 6.349], [1.423, 5.681, 8.352], [2.34, 0.419, 6.415], [8.901, 5.157, 10.96], [8.935, 7.883, 5.68], [7.305, 10.165, 7.266], [3.954, 8.526, 12.336], [2.732, 8.604, 19.306], [4.047, 4.688, 8.494], [1.264, 8.144, 6.18], [5.156, 1.198, 7.799], [0.493, 4.634, 6.079], [6.232, 7.918, 9.508], [7.79, 2.398, 11.096], [8.095, 6.419, 10.334], [9.471, 5.82, 7.826], [0.996, 1.225, 6.009], [10.416, 8.448, 5.276], [9.908, 5.876, 12.068], [2.024, 6.709, 5.933], [6.22, 2.295, 5.671], [6.49, 9.203, 6.218], [7.465, 2.416, 7.987], [5.609, 8.139, 7.074], [0.085, 7.239, 10.007], [2.268, 9.375, 5.892], [1.202, 2.356, 10.045], [5.518, 10.246, 5.483], [4.116, 5.145, 23.195], [2.7, 5.137, 19.254], [6.6, 10.394, 21.427], [8.075, 3.394, 22.814], [9.197, 6.885, 19.035], [5.233, 8.698, 19.631], [0.023, 6.996, 17.504], [1.351, 3.391, 21.428], [4.118, 8.643, 23.192], [6.598, 3.395, 21.432], [9.323, 3.403, 21.227], [4.119, 1.644, 23.192], [6.185, 1.476, 15.735], [5.486, 5.145, 21.722], [4.076, 10.396, 21.235], [7.463, 3.175, 18.153], [1.47, 8.9, 15.626], [1.351, 6.891, 21.431], [1.676, 1.639, 23.242], [9.37, 1.646, 23.18], [5.161, 10.297, 17.584], [0.237, 5.142, 21.714], [4.937, 3.46, 17.518], [6.93, 8.645, 23.243], [1.675, 5.139, 23.244], [-0.219, 1.673, 19.519], [2.173, 3.342, 17.487], [5.18, 1.663, 19.528], [1.292, 1.414, 17.582], [0.24, 8.64, 21.711], [4.072, 6.896, 21.236], [5.209, 5.089, 19.574], [-0.01, 10.252, 17.58], [9.859, 4.555, 17.334], [6.221, 1.674, 17.728], [9.835, 3.513, 13.488], [6.536, 8.73, 18.084], [0.241, 1.64, 21.71], [6.931, 1.643, 23.242], [9.848, 2.301, 17.202], [2.538, 10.34, 17.551], [9.301, 10.278, 19.146], [3.674, 3.361, 19.146], [1.676, 8.642, 23.242], [1.53, 1.128, 15.495], [6.6, 6.894, 21.432], [1.353, 10.392, 21.425], [1.319, 5.295, 17.678], [7.998, 5.262, 19.306], [7.762, 6.987, 17.352], [9.369, 5.146, 23.188], [9.265, 3.533, 18.984], [9.371, 8.643, 23.183], [8.076, 6.892, 22.815], [4.071, 3.4, 21.237], [9.323, 6.895, 21.226], [6.929, 5.144, 23.245], [2.821, 3.39, 22.821], [8.077, 10.393, 22.812], [5.488, 1.644, 21.72], [9.326, 10.395, 21.226], [2.823, 10.39, 22.818], [0.056, 8.597, 19.546], [6.475, 5.098, 17.966], [2.609, 1.608, 19.278], [3.845, 6.885, 19.099], [2.823, 6.89, 22.821], [5.489, 8.645, 21.72], [3.797, 10.363, 19.135], [7.609, 0.264, 18.209], [0.073, 5.159, 19.546], [1.387, 8.604, 17.649], [1.176, 3.11, 12.875], [3.741, 10.214, 15.037], [8.549, 10.252, 12.333], [3.505, 3.798, 15.545], [9.651, 2.733, 15.281], [3.601, 1.154, 10.005], [5.663, 7.376, 14.102], [4.293, 4.724, 13.208], [2.58, 6.892, 17.459], [-0.141, 6.015, 14.832], [8.059, 8.562, 19.36], [5.605, 10.292, 15.14], [6.538, 5.205, 15.877], [8.566, 6.897, 14.485], [6.691, 8.878, 15.993], [5.346, 6.955, 17.742], [6.691, 8.206, 11.833], [7.017, 6.942, 15.422], [1.431, 5.011, 15.578]]}, "run_times": ["melt and quench of 2 cells with the learned potential PET-MAD, 64 runs (163 atoms): 2,090 to 4,747 s each on 4 vCPUs (AMD EPYC, Intel Xeon).", "r²SCAN relaxation, 121 runs (163 atoms): 178 to 1,068 s each on 16 vCPUs (AMD EPYC, Intel Xeon).", "HSE06 single point, 3 runs (163 atoms): 569 to 988 s each on 16 vCPUs (AMD EPYC, Intel Xeon)."]}